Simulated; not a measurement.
{"formula": "Al2Ti7O15", "space_group": "P-1", "property": "magnetic moments under pressure", "method": {"name": "r²SCAN+U (U = 1.4 eV on Ti), from cells of slightly less and more volume with the shape and atoms relaxed, at 0 K", "program": "dft", "known_error": "In our tests of r²SCAN on three strongly magnetic metals, the net moment's fall with pressure was within 12% of the measured one in two of them, but three times too small in YFe₂, and in 29 crystals whose d ln m/d ln V was 1 or more, another meta-GGA found no magnetic order in half, and typically differed by a factor of two in the rest."}, "notes": ["The remaining notes are on the crystal's structure and ground state.", "r²SCAN+U can choose the wrong magnetic order, or give one to a crystal that really has none.", "A U can give moments to a compound with one d electron that really has none, as it does the metal SrVO₃, and VO₂, whose ions really pair.", "With a U, an order of the d orbitals can distort a crystal far more than it really does."], "caution": "The crystal's structure or ground state is in some doubt; see the notes after the results.", "structure": {"cell": {"a": 6.041, "b": 9.134, "c": 9.884, "alpha": 78.93, "beta": 72.22, "gamma": 80.49}, "sites": [["Al", "2i", 0.2163, 0.6856, 0.722], ["Al", "2i", 0.2819, 0.315, 0.2763], ["Ti", "1a", 0, 0, 0], ["Ti", "1d", 0.5, 0, 0], ["Ti", "2i", 0.0799, 0.9806, 0.3512], ["Ti", "2i", 0.1005, 0.3766, 0.6127], ["Ti", "2i", 0.1828, 0.355, 0.9495], ["Ti", "2i", 0.314, 0.6439, 0.046], ["Ti", "2i", 0.4025, 0.6233, 0.3852], ["Ti", "2i", 0.4214, 0.0186, 0.649], ["O", "2i", 0.011, 0.3744, 0.8152], ["O", "2i", 0.0437, 0.2144, 0.3061], ["O", "2i", 0.1034, 0.0143, 0.7876], ["O", "2i", 0.1132, 0.765, 0.3909], ["O", "2i", 0.1358, 0.6014, 0.9078], ["O", "2i", 0.1887, 0.4522, 0.3963], ["O", "2i", 0.2061, 0.1511, 0.992], ["O", "2i", 0.2502, 0.9995, 0.5002], ["O", "2i", 0.2694, 0.8526, 0.011], ["O", "2i", 0.312, 0.5497, 0.6008], ["O", "2i", 0.3453, 0.4005, 0.091], ["O", "2i", 0.3881, 0.2337, 0.6068], ["O", "2i", 0.3969, 0.9861, 0.214], ["O", "2i", 0.4556, 0.7832, 0.6978], ["O", "2i", 0.4846, 0.3745, 0.8184]], "relaxed_in": "r²SCAN+U (U = 1.4 eV on Ti)", "starting_structure": "a measured one from the Crystallography Open Database"}, "values": {"log_moment_slope_with_log_volume": 0.4, "hydrostatic_bulk_modulus_GPa": 212}, "ground_state": {"method": "r²SCAN+U", "program": "dft", "energy_above_hull_meV_per_atom": 3, "magnetic_order": "ferrimagnetic", "kind_of_order_is_decided_in_this_method": false}, "notes_on_the_results": {"notes": ["With 2% less and more volume (steps of 0.02 in ln V), and the shape and atoms relaxed, in the same magnetic order, the pressure changes by +4.40 and −4.08 GPa, which is a bulk modulus of 212 GPa. Each 1% of volume changes a by 0.32%, b by 0.34% and c by 0.34%, and the angles too.", "The integral of the spin density's size, which is 0.17 μB per atom, changes by −0.80% when squeezed and by +0.78% when stretched, so d ln m/d ln V is 0.40. The net moment doesn't change.", "The remaining notes are on the crystal's structure and ground state.", "The crystal's relaxation began in space group C2/m with 24 atoms in the primitive cell, and didn't keep that symmetry.", "The magnetic order is undecided, since the lowest states are too close to rank with confidence.", "Against the structure on which the magnetic orders were first compared, the lowest one's relaxation strains the crystal by up to 1.1% and shifts atoms by up to 0.09 Å.", "The crystal comes out as a metal with its U, which suits insulators: a U favours moments, and an order of charges or orbitals that would open a gap can be missed."]}, "run_times": {"this_property": ["r²SCAN+U relaxation in a fixed cell, 9 runs (48 atoms, 192 k-points, spin-polarised): from 6.4 min (4 steps) to 33 min (7 steps) on 32 vCPUs, summing to 2.3 h."]}}